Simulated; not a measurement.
{"formula": "PtTe", "space_group": "R-3m", "property": "relaxed structure and ground state", "method": {"name": "vdW-DF-cx", "program": "VASP 6.6.1", "in_general": "The crystal is relaxed with density functional theory in VASP, a plane-wave PAW code, using vdW-DF-cx, a nonlocal van der Waals functional, with spin. DFT starts from a learned potential's guess (PET-MAD or PET-OMat) where that lies near the starting structure, and from the starting structure too where the guess goes far. A few collinear magnetic orders are tried wherever a moment survives, and the relaxation keeps the starting symmetry unless such an order lowers it. All this is at 0 K, for perfectly ordered crystals, without zero-point energy, spin–orbit coupling or a Hubbard U. VASP gives the energies, forces and stresses, and our own optimiser moves the atoms and the cell, with the stress corrected for the finite cutoff."}, "values": {"volume_Å3_per_atom": 22.68, "density_g_per_cm3": 11.81, "formation_energy_eV_per_atom": -0.308, "band_gap_eV": 0.0, "magnetic_order": "none"}, "structure": {"cell": {"a": 3.973, "c": 19.905}, "sites": [["Pt", "6c", 0, 0, 0.1303], ["Te", "6c", 0, 0, 0.4012]], "relaxed_in": "vdW-DF-cx", "starting_structure": "a measured one from the Crystallography Open Database", "before_relaxation": {"space_group": "R-3m", "cell": {"a": 3.963, "c": 19.98}, "sites": [["Pt", "6c", 0, 0, 0.13], ["Te", "6c", 0, 0, 0.402]]}}, "measured": ["Measured at an unlisted temperature: a = 3.963 Å and c = 19.980 Å (Zeitschrift für Kristallographie 193, 217, 1990; COD 8104022). The relaxed volume is 0.1% larger. In the measured cell, the relaxed fractional coordinates put every atom within 0.02 Å of its measured place."], "notes_on_the_results": {"notes": ["Relaxed PtTe: space group R-3m, 4 atoms in the primitive cell, 22.68 Å³ per atom, 11.81 g/cm³", "Neighbours: Pt has 3 Te at 2.61 Å and 3 Pt at 2.71 Å. Te has 3 Pt at 2.61 Å.", "The strongest bonds, judged by their lengths, form layers, and the shortest contact between those is Te–Te at 3.54 Å.", "Formation energy: −0.308 eV per atom, from fcc Pt (space group Fm-3m) and trigonal Te (space group P3_121).", "Magnetism: no moments. No lower state came from starting with parallel spins.", "Band gap (vdW-DF-cx): none, so it is a metal. The density of states at the Fermi level, averaged over about 0.1 eV, is 0.50 per eV per atom."]}, "run_times": {"this_calculation": ["VASP, vdW-DF-cx single point, 3 runs (4 atoms, light settings): from 17 s (256 k-points) to 56 s (256 k-points, spin-polarised) on 16 vCPUs (Intel Xeon), summing to 92 s.", "The learned potential PET-OMat, finite-difference Hessian to precondition DFT's relaxation, 2 runs (4 atoms): 12 to 17 s each on 4 vCPUs (AMD EPYC).", "VASP, vdW-DF-cx relaxation, 2 runs (4 atoms): 2.0 min (242 k-points, 6 steps) and 3.2 min (1,323 k-points, 3 steps) on 16 vCPUs (Intel Xeon).", "VASP, vdW-DF-cx single point with band energies (4 atoms, 500 k-points, bands at 150 k-points): 47 s on 16 vCPUs (Intel Xeon).", "Together these used 2.0 vCPU-hours."]}}